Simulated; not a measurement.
{"formula": "Rb3TeO4F", "space_group": "P-43m", "property": "Bader charges", "method": {"name": "r²SCAN, with Bader's analysis of the density", "program": "our DFT code", "known_error": "In our tests on over 100 crystals, our DFT code's and VASP's mean charges of an element differed by 0.01 e in the median, and by about 0.3 e at most, in perchlorates, where our DFT code's match a calculation with all the electrons."}, "notes": ["A Bader charge is not an oxidation state: in a salt it's usually smaller, and in an alloy it also counts how the atoms share the space.", "Our own script averages the atoms' charges, and gives any maximum of the density on a bond between two like atoms of a non-metal or metalloid to those atoms.", "The values leave out spin–orbit coupling.", "The remaining notes are on the crystal's structure and ground state.", "The gap in r²SCAN is typically 20 to 30% too narrow, by our tests."], "structure": {"cell": {"a": 5.896}, "sites": [["Rb", "3c", 0, 0.5, 0.5], ["Te", "1a", 0, 0, 0], ["O", "4e", 0.1783, 0.1783, 0.1783], ["F", "1b", 0.5, 0.5, 0.5]], "relaxed_in": "r²SCAN", "starting_structure": "a calculated one, made by putting other elements into a structure from the Materials Project or the Crystallography Open Database and relaxing it with the learned potential PET-OMat"}, "values": {"mean_charges_e": {"Rb": 0.89, "Te": 3.11, "O": -1.22, "F": -0.88}, "mean_basin_volumes_Å3": {"Rb": 28.4, "Te": 14.0, "O": 21.0, "F": 19.8}}, "ground_state": {"method": "r²SCAN", "program": "our DFT code", "energy_above_hull_meV_per_atom": 18, "magnetic_order": "none"}, "run_times": {"this_property": ["Our DFT code, r²SCAN single point with Bader charges (9 atoms, 256 k-points): 12 s on 4 vCPUs (Intel Xeon)."]}}